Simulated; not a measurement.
{"formula": "Rb2Na2HgAs2", "space_group": "R-3m", "property": "orbital make-up of the electronic states", "method": {"name": "r²SCAN+rVV10, with Löwdin's projections of the states", "program": "our DFT code", "known_error": "In our tests on 61 crystals, our DFT code and VASP agreed within 0.05 eV on a centre and 1 point on a share nine times in ten, but another choice of orbitals often changes a share by 10 to 60% of itself, and typically moves a centre by 0.1 eV, or by 0.3 for an early metal's d and 0.7 for a metal's p."}, "notes": ["Our DFT code projects the states on free atoms' orbitals, made orthogonal by Löwdin's method, and our own script averages over energy, so counts and shares are approximate.", "A shell's centre is the mean energy of the middle 80% of its filled states, over all its element's atoms, and its marks are the means around their 10% and 90% points. Its count includes its share of the bonds, so a formally empty shell has one too.", "Energies are from the valence-band top, and states are counted down to −17 eV. A shell may have gaps between its marks, so its centre is a mean and needn't be a level. Weight in a distant band can pull a mark far out, and the centre too.", "The shares of the highest filled and the lowest empty state are means over any states that are degenerate with them. Those within 0.3 eV can differ, since a flatter band nearby can outweigh that state.", "These states are calculated without spin–orbit coupling, which would split Hg 5d and Rb 4p.", "The remaining notes are on the crystal's structure and ground state.", "Without spin–orbit coupling, a narrow gap in r²SCAN+rVV10 of a compound of Sb, Te, Hg or Tl can be too wide as well as too narrow."], "caution": "Some of these results are doubtful; see the notes after them.", "structure": {"cell": {"a": 5.351, "c": 29.532}, "sites": [["Rb", "6c", 0, 0, 0.2039], ["Na", "6c", 0, 0, 0.3892], ["Hg", "3a", 0, 0, 0], ["As", "6c", 0, 0, 0.0835]], "relaxed_in": "r²SCAN+rVV10", "starting_structure": "a calculated one from the Open Quantum Materials Database"}, "values": {"filled_shells": {"Rb 4p": {"electrons_per_atom": 6.0, "centre_eV": -11.83, "lower_mark_eV": -12.1, "upper_mark_eV": -11.6}, "Hg 5d": {"electrons_per_atom": 9.9, "centre_eV": -7.01, "lower_mark_eV": -7.6, "upper_mark_eV": -6.8}, "As 4s": {"electrons_per_atom": 1.8, "centre_eV": -9.47, "lower_mark_eV": -10.7, "upper_mark_eV": -6.1}, "As 4p": {"electrons_per_atom": 4.6, "centre_eV": -1.01, "lower_mark_eV": -3.2, "upper_mark_eV": -0.1}}, "shares_within_0.3_eV_of_the_valence_band_top_percent": {"As 4p": 92, "Hg 5d": 2, "the rest": 6}, "shares_within_0.3_eV_of_the_conduction_band_bottom_percent": {"As 4s": 20, "As 4p": 12, "Hg 5d": 2, "the rest": 65}, "shares_of_the_highest_filled_state_percent": {"As 4p": 94, "Hg 5d": 2, "the rest": 4}, "shares_of_the_lowest_empty_state_percent": {"As 4s": 22, "As 4p": 6, "Hg 5d": 2, "the rest": 70}}, "ground_state": {"method": "r²SCAN+rVV10", "program": "our DFT code", "energy_above_hull_meV_per_atom": 49, "magnetic_order": "none"}, "notes_on_the_results": {"notes": ["The highest energy at which Rb 4p holds most of the states is −11.62 eV, and the next band begins 1.10 eV above that.", "The rest of the states lies in shells that aren't named, such as most elements' outer s, or in no orbital, as between the atoms. At the conduction-band bottom it is so large that the named shells are a poor description. Most metals' empty p shells aren't projected on, so their neighbours' counts and shares take in part of that weight."]}, "run_times": {"this_property": ["Our DFT code, r²SCAN+rVV10 single point with density of states (7 atoms, 7×7×7 k-mesh, 12×12×12 k-mesh for the density of states): 28 s on 16 vCPUs (Intel Xeon)."]}}